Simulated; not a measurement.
{"material": "amorphous Ga₆₈In₂₅Zn₇ oxide", "nominal_atomic_percent": {"Ga": 27.59, "In": 10.14, "O": 59.43, "Zn": 2.84}, "how_its_cells_were_made": "The learned potential PET-MAD-S 1.6 cooled 6 melts of about 101 atoms (starting temperature 3000 to 3500 K) at 66 to 76 K/ps, with its pressure corrected to DFT's, to 45% of their starting temperature, and then to 300 K in a few ps. VASP, in r²SCAN+rVV10 without spin, then relaxed each glass's atoms and volume at 0 K. Springs kept the hot anions from pairing. So fast a quench leaves more disorder than a real glass has, and the composition may really crystallise or unmix.", "cell": "Number 1 of 6. One cell's values scatter about the glass's.", "atoms_in_the_cell": {"Ga": 28, "In": 10, "O": 60, "Zn": 3}, "structure": {"method": "A learned potential's quench, last relaxed in r²SCAN+rVV10 by our DFT code.", "cubic_cell_side_angstrom": 10.692, "positions_angstrom": {"Ga": [[3.22, 1.14, 4.74], [6.92, 10.18, 5.08], [10.54, 0.5, 0.9], [6.76, 2.58, 8.76], [1.24, 0.1, 6.98], [5.64, 0.55, 2.8], [7.7, 9.53, 0.42], [5.38, 1.23, 0.11], [4.29, 8.33, 5.69], [1.12, 5.01, 6.06], [0.51, 2.32, 4.56], [5.51, 3.46, 5.44], [10.39, 6.2, 8.74], [5.11, 8.02, 2.88], [9.84, 7.66, 6.11], [2.81, 10.11, 1.83], [7.38, 7.51, 4.61], [2.77, 8.24, 8.24], [8.45, 0.35, 7.9], [10.67, 3.75, 10.65], [0.22, 5.09, 2.76], [5.47, 4.0, 2.0], [4.22, 5.61, 7.4], [8.2, 3.08, 0.9], [9.84, 3.26, 7.77], [10.31, 9.29, 8.83], [4.47, 8.91, 10.33], [2.19, 0.8, 9.96]], "In": [[7.32, 5.28, 6.93], [8.32, 2.66, 4.09], [2.34, 3.56, 8.65], [10.4, 7.95, 1.26], [1.71, 7.64, 3.71], [6.79, 8.5, 8.05], [4.48, 0.45, 7.41], [2.58, 5.91, 0.28], [7.88, 6.03, 1.62], [2.7, 2.72, 1.74]], "O": [[0.63, 10.44, 10.06], [6.03, 4.05, 8.17], [3.73, 10.65, 0.08], [1.27, 9.08, 7.71], [6.93, 10.5, 6.97], [2.47, 1.03, 8.08], [1.63, 0.92, 1.37], [2.29, 2.72, 3.87], [6.27, 8.82, 10.07], [2.71, 4.46, 6.84], [3.0, 7.74, 9.99], [9.47, 9.95, 1.7], [3.76, 7.53, 4.1], [7.39, 3.63, 2.45], [9.11, 4.93, 8.16], [1.33, 6.61, 1.83], [4.92, 3.86, 3.76], [3.36, 7.19, 6.85], [6.81, 2.59, 10.58], [6.52, 6.87, 3.14], [6.1, 5.31, 0.82], [9.05, 4.64, 0.33], [9.01, 8.25, 7.67], [5.56, 1.2, 8.96], [6.75, 1.15, 4.18], [10.16, 0.09, 7.42], [7.34, 3.49, 5.71], [4.36, 9.25, 8.35], [6.13, 8.23, 5.89], [9.62, 6.42, 2.7], [2.91, 2.5, 10.3], [8.37, 2.17, 8.01], [1.0, 5.17, 9.65], [5.86, 9.53, 3.63], [8.37, 9.1, 4.69], [0.2, 3.37, 6.25], [4.45, 1.99, 5.91], [3.61, 4.72, 1.75], [4.1, 8.6, 1.51], [8.6, 10.15, 9.54], [8.48, 6.43, 5.58], [6.5, 0.12, 1.17], [8.33, 7.83, 0.74], [1.53, 5.53, 4.31], [0.37, 6.43, 6.96], [0.23, 8.48, 4.87], [3.78, 5.17, 9.21], [9.73, 2.12, 0.71], [9.78, 1.15, 4.2], [1.3, 9.22, 2.41], [3.76, 0.4, 3.11], [1.03, 4.01, 1.43], [0.35, 2.77, 9.07], [5.29, 5.24, 5.97], [4.88, 2.19, 1.65], [10.15, 3.69, 3.72], [10.61, 7.69, 9.8], [3.73, 10.08, 5.76], [6.13, 6.56, 8.22], [1.5, 0.84, 5.35]], "Zn": [[9.96, 9.95, 3.82], [5.73, 5.32, 9.7], [3.22, 4.69, 3.81]]}}, "density": {"method": "The volume that VASP's r²SCAN+rVV10 gave after the learned potential's quench.", "known_error": "It was 4% from the measured density (root mean square) in 45 oxide glasses and dense films.", "g_per_cm3": 5.78}, "thermal_conductivity": {"method": "Calculated by the harmonic theory of Allen and Feldman, in r²SCAN+rVV10 without spin, by our plane-wave PAW DFT code. That relaxed the cell's atoms again at its volume, to 0.003 eV/Å, and found its force constants by perturbation theory, at 500 eV and Γ. They were interpolated to 4×4×4 wavevectors, with the long-ranged forces of the Born charges. A mode's diffusivity sums its couplings to the others by the heat flux, and we gave that sum's delta function a Gaussian's standard deviation of 1 meV, which is four spacings of the lower half of the modes. The modes have Bose–Einstein statistics, and the structure is frozen at every temperature. Anharmonicity, the long free paths of sound waves, any electrons' heat and a film's interfaces are left out.", "known_error": "It usually reads low, and it failed its check on films. For about 55 bulk oxide glasses at room temperature, it gave a median 0.8 of the measured value, and 0.65 to 1.1 for eight in ten. About a quarter of those were measured as diffusivities, which we multiplied by our own heat capacities. For 19 oxide and nitride films the median was 0.8 too, but that range was 0.5 to 1.6, and it predicted the changes between one laboratory's films no better than assuming none. In–Zn and In–Ga–Zn oxides read 0.45 to 0.75, and no oxide of Hf or Zr could be checked. Other temperatures are nearly unchecked, and the cold values can be much lower still, as Si₃N₄'s was at 100 K.", "at_300_k_w_per_m_k": 0.826, "along_x_y_and_z_at_300_k_w_per_m_k": [0.836, 0.793, 0.849], "by_temperature_w_per_m_k": {"100 K": 0.466, "150 K": 0.615, "200 K": 0.713, "250 K": 0.779, "300 K": 0.826, "400 K": 0.883, "500 K": 0.914, "600 K": 0.932}}, "dielectric_response": {"method": "Perturbation theory in r²SCAN+rVV10 by our DFT code, on a shifted 2×2×2 mesh, with the ions' part from the harmonic modes at Γ. One soft mode can dominate that part in a cell.", "known_error": "These weren't themselves checked against measurements. In 356 oxide cells both constants were a median 2% above those of a method in VASP, whose static constant erred by about 25% against measured oxides. That one was 1.6 to 1.8 times too high for five of nine films with much La or Zr, and only 0.4 to 0.6 of the four highest measured constants, those of Nb₂O₅, SrTa₂O₆, LaLuO₃ and a bismuth borate.", "electronic_dielectric_constant": 3.87, "static_dielectric_constant": 13.0, "mean_born_charges_e": {"Ga": 2.95, "In": 3.26, "O": -2.03, "Zn": 2.18}}, "run_times": ["r²SCAN+rVV10 relaxation, perturbation theory with a field and Allen–Feldman sums in our DFT code (101 atoms): 620 s on 16 vCPUs (AMD EPYC)."]}